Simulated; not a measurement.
{"formula": "NiVAsO6", "space_group": "P-31c", "property": "Bader charges", "method": {"name": "r²SCAN+U (U = 2.4 eV on Ni and 1 eV on V), with Bader's analysis of the density", "program": "our DFT code", "known_error": "In our tests on over 100 crystals, our DFT code's and VASP's mean charges of an element differed by 0.01 e in the median, and by about 0.3 e at most, in perchlorates, where our DFT code's match a calculation with all the electrons."}, "notes": ["A Bader charge is not an oxidation state: in a salt it's usually smaller, and in an alloy it also counts how the atoms share the space.", "Our own script averages the atoms' charges, and gives any maximum of the density on a bond between two like atoms of a non-metal or metalloid to those atoms.", "The remaining notes are on the crystal's structure and ground state.", "In our tests on oxides of divalent Mn or Ni, the gap in r²SCAN with a U was mostly too narrow, by up to 1.8 eV.", "r²SCAN+U can choose the wrong magnetic order, or give one to a crystal that really has none."], "structure": {"cell": {"a": 4.83, "c": 8.784}, "sites": [["Ni", "2b", 0, 0, 0], ["V", "2c", "1/3", "2/3", 0.25], ["As", "2d", "2/3", "1/3", 0.25], ["O", "12i", 0.007, 0.3633, 0.6356]], "relaxed_in": "r²SCAN+U (U = 2.4 eV on Ni and 1 eV on V)", "starting_structure": "a calculated one from the Alexandria database"}, "values": {"mean_charges_e": {"Ni": 1.45, "V": 2.39, "As": 2.9, "O": -1.12}, "mean_basin_volumes_Å3": {"Ni": 9.2, "V": 6.1, "As": 5.7, "O": 11.3}}, "ground_state": {"method": "r²SCAN+U", "program": "our DFT code", "energy_above_hull_meV_per_atom": 76, "magnetic_order": "antiferromagnetic"}, "run_times": {"this_property": ["Our DFT code, r²SCAN+U single point with Bader charges (18 atoms, 320 k-points, spin-polarised): 35 s on 16 vCPUs (AMD EPYC)."]}}